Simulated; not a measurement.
{"subject": "Diffusion of one Mg adatom on Ni(111)", "series": ["Adatoms on Ni(111), in which the adatom changes", "Mg adatoms on metals' close-packed faces, in which the substrate's metal changes"], "substrate": "The cell has Ni₆₄ and one adatom, in 10.05 × 10.05 Å at 60°, and is 22.0 Å high. It was cut from the fcc crystal (a = 3.554 Å in RPBE), with close-packed rows along x, and its lowest 32 atoms are held. In RPBE the slab's moments of over 0.3 μB are all parallel. The clean slab was relaxed in each semilocal method, also from one random shake, which found nothing lower by over 0.02 eV. No other reconstruction was tried, whatever the real face does.", "method": {"RPBE": "Plane-wave PAW in the DFT code, with a cutoff of 420 eV (the middle of a smooth one), 3 × 3 k-points centred on Γ, Gaussian smearing of 0.15 eV extrapolated to zero, and a dipole correction. Spin is collinear, with a free moment. Each site and saddle is converged to 0.03 eV/Å on DFT's own forces, and each saddle's DFT curvature along its path is negative or nearly zero, unless a doubt says otherwise. Forces had an SCF tolerance of 1e-6 eV an atom, which is looser than the default. Each energy had the default, and the program's search for lower electronic states. In a magnetic slab that search keeps the order of the slab's moments.", "r²SCAN+rVV10": "Converged in the same way at its own lattice constant (-2.5%), with a cutoff of 510 eV. Its points began at RPBE's, and it had no search of its own for other sites or paths.", "search": "The learned potential PET-OMat-S v1.0.0, corrected to this case's 10 RPBE points, proposed the structures. From 6 unlike places it found 2 sites and traced 1 path between sites, and 4 exchanges with one surface atom, of which DFT followed the lowest if it came within about 0.6 eV of the hops. Every energy here is DFT's, but which sites a saddle joins, and the stability of each point in other directions, rest on that corrected potential. An exchange that DFT didn't follow can still end far below the adatom's lowest site.", "left_out": "The energies have no zero-point or thermal part, and no spin–orbit coupling. The cell is neutral, and the surface has no defects but those named."}, "known_errors": ["Against 87 measured barriers on flat faces, mostly of metals, r²SCAN+rVV10's median error is 26% (0.08 eV), more often too high than too low, which misses our mark of 20%. Between cases that share an adatom or a substrate and differ by over 0.1 eV, it has the right order in 169 of 186 pairs, with a mean error of 47% of the mean difference. The measurements have errors too, and those of different laboratories sometimes differ severalfold. On the 67 that all three have, the median errors are 25% in r²SCAN+rVV10, 26% in PBEsol and 19% in RPBE.", "Against 26 measured adsorption energies of metal atoms, nearly all on metals, r²SCAN+rVV10's median error is 26% (0.53 eV; always guessing the measured median gives 15%), and it binds too strongly in 21. That misses our mark of 10%.", "A harder search from other starts, begun on another potential, was made for 24 random cases of this sort. It changed none of 31 barriers by over 0.03 eV, and 2 more had a value in only one of the searches. Rearranged structures are only met by chance, and it met one over 0.1 eV below the usual search's lowest in 1 of those cases. In one its lowest site was 1.6 eV (20%) higher.", "In 15 random cases on flat metals, two more layers with a finer k-mesh and more vacuum changed barriers by a mean of 0.01 eV (2% of their mean size) and at most 0.03 eV, and adsorption energies by a mean of 0.04 eV (1% or less of their mean size) and at most 0.14 eV. In 1 case the larger cell gave no barrier. In one more the two cells' lowest sites were unlike structures, 2.8 eV apart.", "In 11 random cases on flat metals, a wider cell changed barriers by a mean of 0.01 eV (3% of their mean size) and at most 0.07 eV, and adsorption energies by a mean of 0.04 eV (1% of their mean size) and at most 0.11 eV. In one more the two cells' lowest sites were unlike structures, 1.1 eV apart."], "meanings": "An adsorption energy is from the clean slab and the free atom, and is negative where the atom binds. A barrier for hopping is the highest saddle on the lowest route that was found from the adatom's lowest site to a copy of it, less that site's energy. A structure counts as rearranged, and not as a site, if an atom of the slab has left its place, or if the adatom lies over 2 Å below where it would touch the slab from above (by covalent radii).", "energies_eV": {"barrier for hopping, in the easiest direction": {"RPBE": 0.033, "r²SCAN+rVV10": 0.043}, "adsorption energy": {"RPBE": -1.813, "r²SCAN+rVV10": -2.439}}, "rates_per_second": {"about": "At 25, 100, 250 and 400 °C, for crossing one copy of that saddle from the site that its barrier counts from, by transition-state theory with no tunnelling or recrossing. Every method takes RPBE's prefactors, which treat the adatom alone, on a held slab, as a quantum harmonic oscillator. The prefactors haven't been checked against measurements, and an error of 0.1 eV in a barrier changes a rate 49-fold at 25 °C and 5.6-fold at 400 °C.", "hopping, in the easiest direction": {"prefactor": "2.0e12, 2.0e12, 2.0e12, 2.0e12 (from vibrations of 2.7, 2.8 and 7.5 THz at the site, and 3.6 and 7.5 THz across the saddle)", "RPBE": "5.6e11, 7.2e11, 9.7e11, 1.1e12", "r²SCAN+rVV10": "3.8e11, 5.3e11, 7.8e11, 9.6e11"}}, "routes_in_RPBE": {"barrier for hopping, in the easiest direction": "Routes of this height span the whole plane. On the corrected potential one of them has 2 moves, of 1.5 and 1.4 Å, and advances by (-1.3, -2.2) Å."}, "sites_and_saddles_in_RPBE": {"lowest site": {"place": "an hcp hollow (above an atom of the second layer)", "nearest_neighbours_A": "2 Ni at 2.54, 1 Ni at 2.55", "height_over_the_clean_slab's_outermost_atom_A": 2.06, "most_displaced_atom_of_the_slab": "Ni, by 0.03 Å", "adatom's_Bader_charge_e": 1.1, "adatom's_Hirshfeld_moment_muB_along_the_top_layer's": 0.03, "change_in_the_work_function_eV": -0.99, "atoms_around_the_adatom_A": "Mg 0.00 0.00 0.00; Ni -1.28 0.72 -2.07; Ni 1.29 0.72 -2.07; Ni 0.01 -1.49 -2.07; Ni 0.01 2.88 -2.03; Ni -2.50 -1.46 -2.03; Ni 2.51 -1.46 -2.03; Ni 0.01 -0.02 -4.10"}, "saddle of the hop": {"energy_over_the_lowest_site_eV": 0.033, "place": "a bridge", "nearest_neighbours_A": "2 Ni at 2.48, 1 Ni at 2.92", "height_over_the_clean_slab's_outermost_atom_A": 2.06, "most_displaced_atom_of_the_slab": "Ni, by 0.06 Å", "adatom's_Bader_charge_e": 1.09, "adatom's_Hirshfeld_moment_muB_along_the_top_layer's": 0.03, "change_in_the_work_function_eV": -0.99, "adatom's_rough_share_of_the_motion_along_the_path": 0.99, "atoms_around_the_adatom_A": "Mg 0.00 0.00 0.00; Ni 1.30 -0.05 -2.11; Ni -1.30 -0.05 -2.11; Ni 0.00 2.11 -2.02; Ni 0.00 -2.20 -2.02; Ni 2.51 2.13 -2.05; Ni -2.52 2.13 -2.05; Ni 2.52 -2.23 -2.05; Ni -2.52 -2.23 -2.05; Ni 0.00 -0.78 -4.10"}, "other site 1": {"energy_over_the_lowest_site_eV": 0.011, "place": "an fcc hollow (above no atom of the second layer)", "nearest_neighbours_A": "1 Ni at 2.54, 2 Ni at 2.55", "height_over_the_clean_slab's_outermost_atom_A": 2.06, "most_displaced_atom_of_the_slab": "Ni, by 0.03 Å", "adatom's_Bader_charge_e": 1.1, "adatom's_Hirshfeld_moment_muB_along_the_top_layer's": 0.03, "change_in_the_work_function_eV": -0.99, "atoms_around_the_adatom_A": "Mg 0.00 0.00 0.00; Ni 0.00 1.46 -2.08; Ni -1.27 -0.75 -2.08; Ni 1.28 -0.75 -2.07; Ni -2.50 1.43 -2.04; Ni 2.51 1.43 -2.04; Ni 0.00 -2.91 -2.04"}}, "clean_surface": {"work_function_eV": {"RPBE": 4.86, "r²SCAN+rVV10": 4.98}, "top_layer's_d_band_centre_from_the_Fermi_level_eV": {"RPBE": {"Ni": -1.41}}, "largest_Hirshfeld_moment_of_an_atom_muB": {"RPBE": 0.71, "r²SCAN+rVV10": 0.84}}, "free_atom": {"moment_muB": {"RPBE": 0.0, "r²SCAN+rVV10": 0.0}}, "run_times": ["r²SCAN+rVV10 relaxation of a bulk metal in the DFT code (1 atoms): 9 s on 8 vCPUs (AMD EPYC).", "r²SCAN+rVV10 relaxation of a clean slab (64 atoms): 390 s on 16 vCPUs (AMD EPYC).", "RPBE relaxation of a bulk metal in the DFT code (1 atoms): 8 s on 8 vCPUs (AMD EPYC).", "RPBE relaxation of a clean slab, 2 runs (64 atoms): 31 to 157 s each on 16 vCPUs (AMD EPYC).", "search for sites and paths on the learned potential PET-OMat-S v1.0.0 (65 atoms): 75 s on 8 vCPUs (Intel Xeon).", "RPBE single points that steer the search in the DFT code, 3 runs (65 atoms): 122 to 206 s each on 16 vCPUs (AMD EPYC, Intel Xeon).", "search for sites and paths on the learned potential PET-OMat-S v1.0.0, corrected to the DFT points so far, 2 runs (65 atoms): 112 to 180 s each on 8 vCPUs (AMD EPYC).", "RPBE points that settle a minimum, and its search for lower states, in the DFT code, 2 runs (65 atoms): 204 to 223 s each on 16 vCPUs (AMD EPYC, Intel Xeon).", "RPBE points that settle a saddle, and its search for lower states, in the DFT code (65 atoms): 226 s on 16 vCPUs (Intel Xeon).", "RPBE single point of a clean slab, with the search for lower states, in the DFT code (64 atoms): 146 s on 16 vCPUs (AMD EPYC).", "RPBE states of a free atom in the DFT code (1 atoms): 7 s on 8 vCPUs (AMD EPYC).", "RPBE single points for the adatom's vibrations in the DFT code, 2 runs (65 atoms): 222 to 587 s each on 16 vCPUs (AMD EPYC, Intel Xeon).", "r²SCAN+rVV10 single point of a clean slab, with the search for lower states, in the DFT code (64 atoms): 299 s on 16 vCPUs (AMD EPYC).", "r²SCAN+rVV10 states of a free atom in the DFT code (1 atoms): 47 s on 8 vCPUs (AMD EPYC).", "r²SCAN+rVV10 points that settle a minimum, and its search for lower states, in the DFT code, 2 runs (65 atoms): 508 to 799 s each on 16 vCPUs (AMD EPYC).", "r²SCAN+rVV10 points that settle a saddle, and its search for lower states, in the DFT code (65 atoms): 605 s on 16 vCPUs (AMD EPYC)."]}